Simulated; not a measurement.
{"material": "amorphous Si₀.₇Ho₀.₃O₁.₈₅ on GaN", "family": "amorphous insulators on GaN and silicon carbide", "design": {"channel": "GaN", "host": "Si", "guest": "Ho", "share": 0.3, "nitrogen": 0}, "what": "one periodic stack of amorphous Si₀.₇Ho₀.₃O₁.₈₅ and GaN(0001), with two interfaces", "formula": "Ga120Ho12H18N120O83Si28", "method": "Quenched from the melt with the learned potential PET-MAD, and partly relaxed in r²SCAN (our DFT code) with the channel's inner planes held. The barriers use this stack's line-up, HSE06 edges for the channel, and dielectric-dependent PBE0 edges for the vibrating glass. The channel is two mirrored halves, whose backs are capped with hydrogen and face each other across a gap.", "check_against_measurements": {"summary": "Barriers for holes were compared with 18 photoemission values from three groups, mostly of simple oxides on GaN. A change of insulator within one group's values was 0.63 eV off, against 1.03 eV for predicting no change, but among the metal oxides alone it was hardly better than predicting no change. Barriers for electrons failed the same check (1.6 eV off, no better than no change), and oxynitrides, the interface's own dipole and the other properties are unchecked.", "properties": {"barrier for holes": {"bar": "missed, with an error in a change of 0.63 eV, where 0.5 was allowed and predicting no change gives 1.03", "least_change_taken_as_resolved": "0.65 eV"}}, "failed": {"barrier for electrons": "an error in a change of 1.63 eV, against a bar of 0.50 and 1.60 for predicting no change"}}, "known_limit": "Against 12 measured cases on GaN and SiC, ten of this method's conduction edges were within about 0.8 eV, as often high as low. MgO's was about 3 eV too low, and that of an oxide of Al and Ti 1.5 eV too high. So a change in the barrier for electrons between insulators was no better than predicting none. Where our DFT code holds a lanthanide's 4f shell in the core, it uses pslibrary's PAW files with an added f projector. That projector was set by agreement with VASP, so a repeat in VASP isn't wholly independent.", "caveats": ["The learned potential treated Ho as Y. DFT has Ho with its 4f shell in the core, so the edges leave out any 4f levels.", "By our own rule, a cell is partly crystallised if its cations' strongest Bragg peak is over half a perfect crystal's. Glassy ones have 0.15 to 0.4 of it, and some lie between.", "The hybrid's gaps of these glasses can miss those of real films by about 2 eV either way. Silica's is 9.9 eV against a measured 8.9 (Afanas'ev and Stesmans, 2000), and MgO's barriers on GaN are 2.3 eV for holes and 0.1 for electrons, against a measured 1.2 and 2.8 (Supardan and colleagues, 2019)."], "against_photoemission": "This very pair wasn't compared. In the check's SiO₂ on GaN, the barrier for holes is within 0.1 eV of the median of 2 series of measurements (whose values span 1.2 eV). This design may miss by another amount.", "quench_ps": 13.8, "partly_crystallised": false, "strongest_bragg_peak_of_the_cations": 0.236, "barriers_ev": {"electrons": 3.743, "holes": 1.13}, "r2scan_gap_at_one_k_point_ev": 1.857, "largest_force_left_ev_angstrom": 0.088, "structure_from_learned_potential": {"lattice_angstrom": [[9.567, 5.524, 0.0], [-9.567, 5.524, 0.0], [0.0, 0.0, 47.471]], "sites_fractional": [["Ga", 0.0054, 0.4999, 0.5906], ["Ga", 0.1657, 0.8333, 0.5907], ["Ga", 0.9975, 0.0081, 0.591], ["Ga", 0.1741, 0.3416, 0.5908], ["Ga", 0.3347, 0.6709, 0.589], ["Ga", 0.3204, 0.156, 0.5894], ["Ga", 0.5078, 0.4919, 0.5926], ["Ga", 0.6572, 0.8341, 0.593], ["Ga", 0.4978, 0.0049, 0.5899], ["Ga", 0.6561, 0.347, 0.592], ["Ga", 0.8326, 0.668, 0.5868], ["Ga", 0.8283, 0.1666, 0.5906], ["N", 0.1671, 0.6662, 0.5757], ["N", 0.3289, 0.9949, 0.5759], ["N", 0.161, 0.1696, 0.5765], ["N", 0.3454, 0.508, 0.578], ["N", 0.4995, 0.8379, 0.5763], ["N", 0.4846, 0.3216, 0.5757], ["N", 0.6656, 0.6693, 0.5789], ["N", 0.8261, 0.9954, 0.5778], ["N", 0.6652, 0.1793, 0.5791], ["N", 0.8358, 0.5017, 0.5786], ["N", 0.9981, 0.8391, 0.5785], ["N", 0.0002, 0.3308, 0.5778], ["Ga", 0.1671, 0.6668, 0.5356], ["Ga", 0.3331, 0.9992, 0.5357], ["Ga", 0.1662, 0.1674, 0.536], ["Ga", 0.3353, 0.5011, 0.5366], ["Ga", 0.5001, 0.8339, 0.5359], ["Ga", 0.4978, 0.3316, 0.5356], ["Ga", 0.6649, 0.6674, 0.5365], ["Ga", 0.8321, 0.9987, 0.5366], ["Ga", 0.6663, 0.1685, 0.537], ["Ga", 0.8339, 0.4989, 0.5362], ["Ga", 0.0012, 0.8354, 0.5362], ["Ga", 0.0004, 0.3326, 0.5365], ["N", 0.0, 0.5, 0.5229], ["N", 0.1667, 0.8333, 0.5229], ["N", 0.0, 0.0, 0.5229], ["N", 0.1667, 0.3333, 0.5229], ["N", 0.3333, 0.6667, 0.5229], ["N", 0.3333, 0.1667, 0.5229], ["N", 0.5, 0.5, 0.5229], ["N", 0.6667, 0.8333, 0.5229], ["N", 0.5, 0.0, 0.5229], ["N", 0.6667, 0.3333, 0.5229], ["N", 0.8333, 0.6667, 0.5229], ["N", 0.8333, 0.1667, 0.5229], ["Ga", 0.0, 0.5, 0.4816], ["Ga", 0.1667, 0.8333, 0.4816], ["Ga", 0.0, 0.0, 0.4816], ["Ga", 0.1667, 0.3333, 0.4816], ["Ga", 0.3333, 0.6667, 0.4816], ["Ga", 0.3333, 0.1667, 0.4816], ["Ga", 0.5, 0.5, 0.4816], ["Ga", 0.6667, 0.8333, 0.4816], ["Ga", 0.5, 0.0, 0.4816], ["Ga", 0.6667, 0.3333, 0.4816], ["Ga", 0.8333, 0.6667, 0.4816], ["Ga", 0.8333, 0.1667, 0.4816], ["N", 0.1667, 0.6667, 0.4681], ["N", 0.3333, 1.0, 0.4681], ["N", 0.1667, 0.1667, 0.4681], ["N", 0.3333, 0.5, 0.4681], ["N", 0.5, 0.8333, 0.4681], ["N", 0.5, 0.3333, 0.4681], ["N", 0.6667, 0.6667, 0.4681], ["N", 0.8333, 1.0, 0.4681], ["N", 0.6667, 0.1667, 0.4681], ["N", 0.8333, 0.5, 0.4681], ["N", 0.0, 0.8333, 0.4681], ["N", 1.0, 0.3333, 0.4681], ["Ga", 0.1667, 0.6667, 0.4269], ["Ga", 0.3333, 1.0, 0.4269], ["Ga", 0.1667, 0.1667, 0.4269], ["Ga", 0.3333, 0.5, 0.4269], ["Ga", 0.5, 0.8333, 0.4269], ["Ga", 0.5, 0.3333, 0.4269], ["Ga", 0.6667, 0.6667, 0.4269], ["Ga", 0.8333, 1.0, 0.4269], ["Ga", 0.6667, 0.1667, 0.4269], ["Ga", 0.8333, 0.5, 0.4269], ["Ga", 0.0, 0.8333, 0.4269], ["Ga", 1.0, 0.3333, 0.4269], ["N", 0.0, 0.5, 0.4134], ["N", 0.1667, 0.8333, 0.4134], ["N", 0.0, 0.0, 0.4134], ["N", 0.1667, 0.3333, 0.4134], ["N", 0.3333, 0.6667, 0.4134], ["N", 0.3333, 0.1667, 0.4134], ["N", 0.5, 0.5, 0.4134], ["N", 0.6667, 0.8333, 0.4134], ["N", 0.5, 0.0, 0.4134], ["N", 0.6667, 0.3333, 0.4134], ["N", 0.8333, 0.6667, 0.4134], ["N", 0.8333, 0.1667, 0.4134], ["Ga", 0.0, 0.5, 0.3722], ["Ga", 0.1667, 0.8333, 0.3722], ["Ga", 0.0, 0.0, 0.3722], ["Ga", 0.1667, 0.3333, 0.3722], ["Ga", 0.3333, 0.6667, 0.3722], ["Ga", 0.3333, 0.1667, 0.3722], ["Ga", 0.5, 0.5, 0.3722], ["Ga", 0.6667, 0.8333, 0.3722], ["Ga", 0.5, 0.0, 0.3722], ["Ga", 0.6667, 0.3333, 0.3722], ["Ga", 0.8333, 0.6667, 0.3722], ["Ga", 0.8333, 0.1667, 0.3722], ["N", 0.1667, 0.6667, 0.3587], ["N", 0.3333, 1.0, 0.3587], ["N", 0.1667, 0.1667, 0.3587], ["N", 0.3333, 0.5, 0.3587], ["N", 0.5, 0.8333, 0.3587], ["N", 0.5, 0.3333, 0.3587], ["N", 0.6667, 0.6667, 0.3587], ["N", 0.8333, 1.0, 0.3587], ["N", 0.6667, 0.1667, 0.3587], ["N", 0.8333, 0.5, 0.3587], ["N", 0.0, 0.8333, 0.3587], ["N", 1.0, 0.3333, 0.3587], ["H", 0.3333, 1.0, 0.3372], ["H", 0.1667, 0.1667, 0.3372], ["H", 0.3333, 0.5, 0.3372], ["H", 0.5, 0.8333, 0.3372], ["H", 0.6667, 0.6667, 0.3372], ["H", 0.6667, 0.1667, 0.3372], ["H", 0.8333, 0.5, 0.3372], ["H", 0.0, 0.8333, 0.3372], ["H", 1.0, 0.3333, 0.3372], ["Ga", 0.0082, 0.4996, 0.9973], ["Ga", 0.1691, 0.8343, 0.0026], ["Ga", 0.9985, 0.0015, 0.9992], ["Ga", 0.1718, 0.3344, 0.9989], ["Ga", 0.3349, 0.6688, 0.0024], ["Ga", 0.334, 0.1651, 0.9994], ["Ga", 0.4995, 0.4998, 0.998], ["Ga", 0.6686, 0.8313, 0.9972], ["Ga", 0.5102, 0.996, 0.0004], ["Ga", 0.6624, 0.3235, 0.0006], ["Ga", 0.8361, 0.6659, 0.006], ["Ga", 0.8415, 0.1696, 0.0022], ["N", 0.1658, 0.6649, 0.0152], ["N", 0.3422, 0.0018, 0.0128], ["N", 0.1701, 0.1669, 0.0133], ["N", 0.3368, 0.5018, 0.0135], ["N", 0.5045, 0.831, 0.0144], ["N", 0.5023, 0.3335, 0.0125], ["N", 0.6676, 0.6628, 0.0129], ["N", 0.8295, 0.9969, 0.0137], ["N", 0.6692, 0.166, 0.0148], ["N", 0.8339, 0.494, 0.0104], ["N", 0.0003, 0.8346, 0.0143], ["N", 0.0088, 0.3377, 0.0137], ["Ga", 0.1664, 0.6658, 0.0552], ["Ga", 0.3356, 0.0011, 0.0544], ["Ga", 0.1672, 0.1671, 0.0542], ["Ga", 0.3334, 0.4998, 0.0544], ["Ga", 0.5011, 0.8333, 0.0549], ["Ga", 0.4999, 0.3336, 0.0542], ["Ga", 0.6646, 0.6664, 0.0547], ["Ga", 0.8322, 0.9988, 0.0544], ["Ga", 0.6667, 0.166, 0.0553], ["Ga", 0.8341, 0.4978, 0.0546], ["Ga", 0.0012, 0.8354, 0.0556], ["Ga", 0.0023, 0.3347, 0.0545], ["N", 0.0, 0.5, 0.0682], ["N", 0.1667, 0.8333, 0.0682], ["N", 0.0, 0.0, 0.0682], ["N", 0.1667, 0.3333, 0.0682], ["N", 0.3333, 0.6667, 0.0682], ["N", 0.3333, 0.1667, 0.0682], ["N", 0.5, 0.5, 0.0682], ["N", 0.6667, 0.8333, 0.0682], ["N", 0.5, 0.0, 0.0682], ["N", 0.6667, 0.3333, 0.0682], ["N", 0.8333, 0.6667, 0.0682], ["N", 0.8333, 0.1667, 0.0682], ["Ga", 0.0, 0.5, 0.1094], ["Ga", 0.1667, 0.8333, 0.1094], ["Ga", 0.0, 0.0, 0.1094], ["Ga", 0.1667, 0.3333, 0.1094], ["Ga", 0.3333, 0.6667, 0.1094], ["Ga", 0.3333, 0.1667, 0.1094], ["Ga", 0.5, 0.5, 0.1094], ["Ga", 0.6667, 0.8333, 0.1094], ["Ga", 0.5, 0.0, 0.1094], ["Ga", 0.6667, 0.3333, 0.1094], ["Ga", 0.8333, 0.6667, 0.1094], ["Ga", 0.8333, 0.1667, 0.1094], ["N", 0.1667, 0.6667, 0.1229], ["N", 0.3333, 1.0, 0.1229], ["N", 0.1667, 0.1667, 0.1229], ["N", 0.3333, 0.5, 0.1229], ["N", 0.5, 0.8333, 0.1229], ["N", 0.5, 0.3333, 0.1229], ["N", 0.6667, 0.6667, 0.1229], ["N", 0.8333, 1.0, 0.1229], ["N", 0.6667, 0.1667, 0.1229], ["N", 0.8333, 0.5, 0.1229], ["N", 0.0, 0.8333, 0.1229], ["N", 1.0, 0.3333, 0.1229], ["Ga", 0.1667, 0.6667, 0.1641], ["Ga", 0.3333, 1.0, 0.1641], ["Ga", 0.1667, 0.1667, 0.1641], ["Ga", 0.3333, 0.5, 0.1641], ["Ga", 0.5, 0.8333, 0.1641], ["Ga", 0.5, 0.3333, 0.1641], ["Ga", 0.6667, 0.6667, 0.1641], ["Ga", 0.8333, 1.0, 0.1641], ["Ga", 0.6667, 0.1667, 0.1641], ["Ga", 0.8333, 0.5, 0.1641], ["Ga", 0.0, 0.8333, 0.1641], ["Ga", 1.0, 0.3333, 0.1641], ["N", 0.0, 0.5, 0.1776], ["N", 0.1667, 0.8333, 0.1776], ["N", 0.0, 0.0, 0.1776], ["N", 0.1667, 0.3333, 0.1776], ["N", 0.3333, 0.6667, 0.1776], ["N", 0.3333, 0.1667, 0.1776], ["N", 0.5, 0.5, 0.1776], ["N", 0.6667, 0.8333, 0.1776], ["N", 0.5, 0.0, 0.1776], ["N", 0.6667, 0.3333, 0.1776], ["N", 0.8333, 0.6667, 0.1776], ["N", 0.8333, 0.1667, 0.1776], ["Ga", 0.0, 0.5, 0.2188], ["Ga", 0.1667, 0.8333, 0.2188], ["Ga", 0.0, 0.0, 0.2188], ["Ga", 0.1667, 0.3333, 0.2188], ["Ga", 0.3333, 0.6667, 0.2188], ["Ga", 0.3333, 0.1667, 0.2188], ["Ga", 0.5, 0.5, 0.2188], ["Ga", 0.6667, 0.8333, 0.2188], ["Ga", 0.5, 0.0, 0.2188], ["Ga", 0.6667, 0.3333, 0.2188], ["Ga", 0.8333, 0.6667, 0.2188], ["Ga", 0.8333, 0.1667, 0.2188], ["N", 0.1667, 0.6667, 0.2323], ["N", 0.3333, 1.0, 0.2323], ["N", 0.1667, 0.1667, 0.2323], ["N", 0.3333, 0.5, 0.2323], ["N", 0.5, 0.8333, 0.2323], ["N", 0.5, 0.3333, 0.2323], ["N", 0.6667, 0.6667, 0.2323], ["N", 0.8333, 1.0, 0.2323], ["N", 0.6667, 0.1667, 0.2323], ["N", 0.8333, 0.5, 0.2323], ["N", 0.0, 0.8333, 0.2323], ["N", 1.0, 0.3333, 0.2323], ["H", 0.3333, 1.0, 0.2538], ["H", 0.1667, 0.1667, 0.2538], ["H", 0.3333, 0.5, 0.2538], ["H", 0.5, 0.8333, 0.2538], ["H", 0.6667, 0.6667, 0.2538], ["H", 0.6667, 0.1667, 0.2538], ["H", 0.8333, 0.5, 0.2538], ["H", 0.0, 0.8333, 0.2538], ["H", 1.0, 0.3333, 0.2538], ["O", 0.634, 0.892, 0.839], ["Si", 0.2681, 0.0216, 0.8581], ["O", 0.8363, 0.1989, 0.863], ["Si", 0.854, 0.2171, 0.7494], ["O", 0.4704, 0.4718, 0.9602], ["O", 0.0138, 0.2567, 0.6595], ["O", 0.2742, 0.4937, 0.8633], ["O", 0.1099, 0.7629, 0.6261], ["O", 0.3409, 0.1684, 0.9603], ["O", 0.9834, 0.7708, 0.7264], ["Si", 0.9069, 0.6425, 0.7946], ["O", 0.5192, 0.2844, 0.9134], ["O", 0.1406, 0.946, 0.9147], ["O", 0.785, 0.5925, 0.8197], ["O", 0.3265, 0.7049, 0.9641], ["O", 0.5921, 0.803, 0.6304], ["Si", 0.5866, 0.1426, 0.7804], ["O", 0.262, 0.0797, 0.624], ["O", 0.7719, 0.7004, 0.6732], ["O", 0.517, 0.2853, 0.6935], ["O", 0.0692, 0.5368, 0.7257], ["Si", 0.8858, 0.793, 0.7481], ["Si", 0.4601, 0.1778, 0.9394], ["O", 0.6327, 0.7798, 0.9609], ["Si", 0.8194, 0.1207, 0.8922], ["O", 0.3118, 0.1725, 0.8742], ["Si", 0.3322, 0.4183, 0.9412], ["Ho", 0.2048, 0.943, 0.7577], ["Si", 0.7009, 0.153, 0.9499], ["Ho", 0.1052, 0.1097, 0.928], ["O", 0.8257, 0.9927, 0.6742], ["O", 0.1389, 0.6571, 0.6734], ["Si", 0.2671, 0.2632, 0.8008], ["O", 0.1139, 0.9568, 0.8473], ["Ho", 0.5664, 0.459, 0.7831], ["O", 0.8262, 0.0616, 0.7583], ["Ho", 0.3318, 0.5756, 0.8143], ["O", 0.0933, 0.4502, 0.8192], ["O", 0.3228, 0.7092, 0.6296], ["O", 0.4077, 0.0195, 0.9276], ["O", 0.3629, 0.5562, 0.9203], ["O", 0.51, 0.3311, 0.7484], ["Si", 0.1558, 0.6586, 0.6404], ["Si", 0.5618, 0.894, 0.809], ["O", 0.3995, 0.7881, 0.8127], ["O", 0.6031, 0.9122, 0.7262], ["O", 0.9815, 0.3189, 0.7705], ["O", 0.5868, 0.9999, 0.9631], ["Ho", 0.6577, 0.7992, 0.6889], ["O", 0.4879, 0.9834, 0.6277], ["O", 0.7496, 0.8053, 0.7369], ["O", 0.9932, 0.9367, 0.7629], ["O", 0.2307, 0.4483, 0.6813], ["O", 0.7243, 0.9454, 0.8916], ["Si", 0.6501, 0.826, 0.8676], ["Ho", 0.5061, 0.8014, 0.9334], ["O", 0.0103, 0.0483, 0.6315], ["Si", 0.9009, 0.0954, 0.6495], ["O", 0.9259, 0.5091, 0.7892], ["O", 0.3348, 0.5876, 0.7281], ["O", 0.2969, 0.3065, 0.9164], ["Ho", 0.4515, 0.9734, 0.7148], ["Si", 0.4793, 0.8482, 0.642], ["O", 0.3206, 0.0853, 0.7224], ["O", 0.5904, 0.268, 0.8015], ["O", 0.5576, 0.6103, 0.816], ["Si", 0.7187, 0.6959, 0.8271], ["O", 0.1611, 0.8206, 0.9649], ["Si", 0.2592, 0.9083, 0.9108], ["O", 0.9831, 0.0153, 0.9628], ["Ho", 0.0596, 0.3031, 0.8548], ["Ho", 0.9756, 0.7261, 0.6824], ["O", 0.1323, 0.2174, 0.8215], ["Si", 0.043, 0.4625, 0.7878], ["Si", 0.4942, 0.2335, 0.8301], ["O", 0.3035, 0.923, 0.8778], ["O", 0.807, 0.6477, 0.7681], ["Si", 0.2178, 0.628, 0.7394], ["O", 0.2782, 0.7961, 0.7357], ["O", 0.8047, 0.1167, 0.6272], ["O", 0.6202, 0.0582, 0.8041], ["O", 0.4857, 0.4676, 0.8809], ["O", 0.1908, 0.3489, 0.9603], ["O", 0.5025, 0.5637, 0.6903], ["O", 0.4833, 0.8572, 0.6756], ["Si", 0.417, 0.2574, 0.7204], ["O", 0.0575, 0.5029, 0.6274], ["O", 0.2435, 0.3779, 0.6267], ["Si", 0.3971, 0.5455, 0.8864], ["O", 0.8396, 0.4904, 0.6758], ["O", 0.3226, 0.3363, 0.7181], ["O", 0.7241, 0.7347, 0.8607], ["O", 0.2205, 0.2083, 0.6666], ["O", 0.1935, 0.5843, 0.7739], ["O", 0.7152, 0.2245, 0.7589], ["Si", 0.18, 0.6961, 0.9521], ["Si", 0.696, 0.9089, 0.7519], ["O", 0.8128, 0.8364, 0.8105], ["O", 0.8762, 0.2463, 0.7168], ["O", 0.567, 0.3062, 0.8595], ["O", 0.4111, 0.3146, 0.8202], ["O", 0.0488, 0.5455, 0.9597], ["O", 0.4495, 0.0375, 0.7633], ["O", 0.5011, 0.7188, 0.8834], ["O", 0.6186, 0.4547, 0.6202], ["O", 0.8453, 0.2292, 0.9661], ["O", 0.2335, 0.1221, 0.7848], ["Ho", 0.9807, 0.4202, 0.6886], ["O", 0.2307, 0.7504, 0.9196], ["Si", 0.1844, 0.3269, 0.6578], ["Si", 0.4591, 0.3089, 0.8842], ["Si", 0.3531, 0.4851, 0.706], ["O", 0.6119, 0.2381, 0.958], ["O", 0.6071, 0.8406, 0.7803], ["O", 0.114, 0.936, 0.6697], ["Si", 0.1603, 0.0619, 0.6496], ["Ho", 0.6405, 0.4745, 0.6691], ["O", 0.3267, 0.4108, 0.7846], ["Ho", 0.0254, 0.9791, 0.8093], ["O", 0.3857, 0.0689, 0.8326], ["O", 0.9814, 0.1677, 0.8991], ["O", 0.7271, 0.1462, 0.9167], ["O", 0.0519, 0.7853, 0.7959]]}, "structure_after_r2scan": {"lattice_angstrom": [[9.567, 5.524, 0.0], [-9.567, 5.524, 0.0], [0.0, 0.0, 47.471]], "sites_fractional": [["Ga", 0.005, 0.4992, 0.5908], ["Ga", 0.1639, 0.8316, 0.5905], ["Ga", 0.9959, 0.0067, 0.5913], ["Ga", 0.1733, 0.3401, 0.5912], ["Ga", 0.334, 0.6706, 0.5895], ["Ga", 0.3189, 0.1552, 0.5902], ["Ga", 0.5084, 0.4934, 0.5927], ["Ga", 0.656, 0.8334, 0.593], ["Ga", 0.4968, 0.004, 0.5905], ["Ga", 0.6571, 0.3472, 0.5921], ["Ga", 0.83, 0.6652, 0.588], ["Ga", 0.8275, 0.1658, 0.5906], ["N", 0.1667, 0.6653, 0.5757], ["N", 0.3282, 0.9951, 0.5763], ["N", 0.1601, 0.1684, 0.5768], ["N", 0.3441, 0.5072, 0.5784], ["N", 0.4981, 0.8373, 0.5763], ["N", 0.4845, 0.3217, 0.5763], ["N", 0.6651, 0.6696, 0.5786], ["N", 0.8254, 0.995, 0.5778], ["N", 0.6642, 0.1779, 0.5791], ["N", 0.8359, 0.5012, 0.5784], ["N", 0.996, 0.8374, 0.5787], ["N", 1.0, 0.3303, 0.5779], ["Ga", 0.1672, 0.6667, 0.5357], ["Ga", 0.3331, 0.9994, 0.536], ["Ga", 0.1661, 0.1673, 0.5362], ["Ga", 0.3354, 0.5013, 0.5369], ["Ga", 0.4999, 0.8339, 0.5361], ["Ga", 0.4975, 0.3315, 0.536], ["Ga", 0.6653, 0.6676, 0.5366], ["Ga", 0.8321, 0.9986, 0.5368], ["Ga", 0.666, 0.1684, 0.5372], ["Ga", 0.8341, 0.4992, 0.5363], ["Ga", 0.0004, 0.835, 0.5365], ["Ga", 0.0004, 0.3326, 0.5367], ["N", 0.0, 0.5, 0.5229], ["N", 0.1667, 0.8333, 0.5229], ["N", 0.0, 0.0, 0.5229], ["N", 0.1667, 0.3333, 0.5229], ["N", 0.3333, 0.6667, 0.5229], ["N", 0.3333, 0.1667, 0.5229], ["N", 0.5, 0.5, 0.5229], ["N", 0.6667, 0.8333, 0.5229], ["N", 0.5, 0.0, 0.5229], ["N", 0.6667, 0.3333, 0.5229], ["N", 0.8333, 0.6667, 0.5229], ["N", 0.8333, 0.1667, 0.5229], ["Ga", 0.0, 0.5, 0.4816], ["Ga", 0.1667, 0.8333, 0.4816], ["Ga", 0.0, 0.0, 0.4816], ["Ga", 0.1667, 0.3333, 0.4816], ["Ga", 0.3333, 0.6667, 0.4816], ["Ga", 0.3333, 0.1667, 0.4816], ["Ga", 0.5, 0.5, 0.4816], ["Ga", 0.6667, 0.8333, 0.4816], ["Ga", 0.5, 0.0, 0.4816], ["Ga", 0.6667, 0.3333, 0.4816], ["Ga", 0.8333, 0.6667, 0.4816], ["Ga", 0.8333, 0.1667, 0.4816], ["N", 0.1667, 0.6667, 0.4681], ["N", 0.3333, 1.0, 0.4681], ["N", 0.1667, 0.1667, 0.4681], ["N", 0.3333, 0.5, 0.4681], ["N", 0.5, 0.8333, 0.4681], ["N", 0.5, 0.3333, 0.4681], ["N", 0.6667, 0.6667, 0.4681], ["N", 0.8333, 1.0, 0.4681], ["N", 0.6667, 0.1667, 0.4681], ["N", 0.8333, 0.5, 0.4681], ["N", 0.0, 0.8333, 0.4681], ["N", 1.0, 0.3333, 0.4681], ["Ga", 0.1667, 0.6667, 0.4269], ["Ga", 0.3333, 1.0, 0.4269], ["Ga", 0.1667, 0.1667, 0.4269], ["Ga", 0.3333, 0.5, 0.4269], ["Ga", 0.5, 0.8333, 0.4269], ["Ga", 0.5, 0.3333, 0.4269], ["Ga", 0.6667, 0.6667, 0.4269], ["Ga", 0.8333, 1.0, 0.4269], ["Ga", 0.6667, 0.1667, 0.4269], ["Ga", 0.8333, 0.5, 0.4269], ["Ga", 0.0, 0.8333, 0.4269], ["Ga", 1.0, 0.3333, 0.4269], ["N", 0.0, 0.5, 0.4134], ["N", 0.1667, 0.8333, 0.4134], ["N", 0.0, 0.0, 0.4134], ["N", 0.1667, 0.3333, 0.4134], ["N", 0.3333, 0.6667, 0.4134], ["N", 0.3333, 0.1667, 0.4134], ["N", 0.5, 0.5, 0.4134], ["N", 0.6667, 0.8333, 0.4134], ["N", 0.5, 0.0, 0.4134], ["N", 0.6667, 0.3333, 0.4134], ["N", 0.8333, 0.6667, 0.4134], ["N", 0.8333, 0.1667, 0.4134], ["Ga", 0.0, 0.5, 0.3722], ["Ga", 0.1667, 0.8333, 0.3722], ["Ga", 0.0, 0.0, 0.3722], ["Ga", 0.1667, 0.3333, 0.3722], ["Ga", 0.3333, 0.6667, 0.3722], ["Ga", 0.3333, 0.1667, 0.3722], ["Ga", 0.5, 0.5, 0.3722], ["Ga", 0.6667, 0.8333, 0.3722], ["Ga", 0.5, 0.0, 0.3722], ["Ga", 0.6667, 0.3333, 0.3722], ["Ga", 0.8333, 0.6667, 0.3722], ["Ga", 0.8333, 0.1667, 0.3722], ["N", 0.1667, 0.6667, 0.3587], ["N", 0.3333, 1.0, 0.3587], ["N", 0.1667, 0.1667, 0.3587], ["N", 0.3333, 0.5, 0.3587], ["N", 0.5, 0.8333, 0.3587], ["N", 0.5, 0.3333, 0.3587], ["N", 0.6667, 0.6667, 0.3587], ["N", 0.8333, 1.0, 0.3587], ["N", 0.6667, 0.1667, 0.3587], ["N", 0.8333, 0.5, 0.3587], ["N", 0.0, 0.8333, 0.3587], ["N", 1.0, 0.3333, 0.3587], ["H", 0.3333, 1.0, 0.3372], ["H", 0.1667, 0.1667, 0.3372], ["H", 0.3333, 0.5, 0.3372], ["H", 0.5, 0.8333, 0.3372], ["H", 0.6667, 0.6667, 0.3372], ["H", 0.6667, 0.1667, 0.3372], ["H", 0.8333, 0.5, 0.3372], ["H", 0.0, 0.8333, 0.3372], ["H", 1.0, 0.3333, 0.3372], ["Ga", 0.0086, 0.5002, 0.9973], ["Ga", 0.1695, 0.8346, 0.0025], ["Ga", 0.9996, 0.0028, 0.9986], ["Ga", 0.1717, 0.3353, 0.9994], ["Ga", 0.3354, 0.6685, 0.0026], ["Ga", 0.3342, 0.1651, 0.9994], ["Ga", 0.4984, 0.499, 0.998], ["Ga", 0.6682, 0.8307, 0.9971], ["Ga", 0.5099, 0.9959, 0.0], ["Ga", 0.662, 0.323, 0.0002], ["Ga", 0.836, 0.6665, 0.0054], ["Ga", 0.8412, 0.1697, 0.002], ["N", 0.1663, 0.6652, 0.0152], ["N", 0.3423, 0.0018, 0.0129], ["N", 0.1705, 0.1674, 0.0133], ["N", 0.3374, 0.5023, 0.0139], ["N", 0.5047, 0.8316, 0.0144], ["N", 0.5026, 0.3335, 0.0126], ["N", 0.6672, 0.6624, 0.0129], ["N", 0.8304, 0.9973, 0.0134], ["N", 0.6688, 0.1657, 0.0147], ["N", 0.8341, 0.4946, 0.0104], ["N", 0.0009, 0.835, 0.014], ["N", 0.0078, 0.3379, 0.0138], ["Ga", 0.1665, 0.6659, 0.0552], ["Ga", 0.3358, 0.0012, 0.0543], ["Ga", 0.1671, 0.1671, 0.0541], ["Ga", 0.3335, 0.4999, 0.0546], ["Ga", 0.5011, 0.8336, 0.0548], ["Ga", 0.4999, 0.3336, 0.054], ["Ga", 0.6646, 0.6663, 0.0545], ["Ga", 0.8323, 0.9989, 0.0542], ["Ga", 0.6665, 0.1659, 0.0552], ["Ga", 0.8339, 0.4977, 0.0544], ["Ga", 0.0012, 0.8355, 0.0552], ["Ga", 0.0021, 0.3347, 0.0545], ["N", 0.0, 0.5, 0.0682], ["N", 0.1667, 0.8333, 0.0682], ["N", 0.0, 0.0, 0.0682], ["N", 0.1667, 0.3333, 0.0682], ["N", 0.3333, 0.6667, 0.0682], ["N", 0.3333, 0.1667, 0.0682], ["N", 0.5, 0.5, 0.0682], ["N", 0.6667, 0.8333, 0.0682], ["N", 0.5, 0.0, 0.0682], ["N", 0.6667, 0.3333, 0.0682], ["N", 0.8333, 0.6667, 0.0682], ["N", 0.8333, 0.1667, 0.0682], ["Ga", 0.0, 0.5, 0.1094], ["Ga", 0.1667, 0.8333, 0.1094], ["Ga", 0.0, 0.0, 0.1094], ["Ga", 0.1667, 0.3333, 0.1094], ["Ga", 0.3333, 0.6667, 0.1094], ["Ga", 0.3333, 0.1667, 0.1094], ["Ga", 0.5, 0.5, 0.1094], ["Ga", 0.6667, 0.8333, 0.1094], ["Ga", 0.5, 0.0, 0.1094], ["Ga", 0.6667, 0.3333, 0.1094], ["Ga", 0.8333, 0.6667, 0.1094], ["Ga", 0.8333, 0.1667, 0.1094], ["N", 0.1667, 0.6667, 0.1229], ["N", 0.3333, 1.0, 0.1229], ["N", 0.1667, 0.1667, 0.1229], ["N", 0.3333, 0.5, 0.1229], ["N", 0.5, 0.8333, 0.1229], ["N", 0.5, 0.3333, 0.1229], ["N", 0.6667, 0.6667, 0.1229], ["N", 0.8333, 1.0, 0.1229], ["N", 0.6667, 0.1667, 0.1229], ["N", 0.8333, 0.5, 0.1229], ["N", 0.0, 0.8333, 0.1229], ["N", 1.0, 0.3333, 0.1229], ["Ga", 0.1667, 0.6667, 0.1641], ["Ga", 0.3333, 1.0, 0.1641], ["Ga", 0.1667, 0.1667, 0.1641], ["Ga", 0.3333, 0.5, 0.1641], ["Ga", 0.5, 0.8333, 0.1641], ["Ga", 0.5, 0.3333, 0.1641], ["Ga", 0.6667, 0.6667, 0.1641], ["Ga", 0.8333, 1.0, 0.1641], ["Ga", 0.6667, 0.1667, 0.1641], ["Ga", 0.8333, 0.5, 0.1641], ["Ga", 0.0, 0.8333, 0.1641], ["Ga", 1.0, 0.3333, 0.1641], ["N", 0.0, 0.5, 0.1776], ["N", 0.1667, 0.8333, 0.1776], ["N", 0.0, 0.0, 0.1776], ["N", 0.1667, 0.3333, 0.1776], ["N", 0.3333, 0.6667, 0.1776], ["N", 0.3333, 0.1667, 0.1776], ["N", 0.5, 0.5, 0.1776], ["N", 0.6667, 0.8333, 0.1776], ["N", 0.5, 0.0, 0.1776], ["N", 0.6667, 0.3333, 0.1776], ["N", 0.8333, 0.6667, 0.1776], ["N", 0.8333, 0.1667, 0.1776], ["Ga", 0.0, 0.5, 0.2188], ["Ga", 0.1667, 0.8333, 0.2188], ["Ga", 0.0, 0.0, 0.2188], ["Ga", 0.1667, 0.3333, 0.2188], ["Ga", 0.3333, 0.6667, 0.2188], ["Ga", 0.3333, 0.1667, 0.2188], ["Ga", 0.5, 0.5, 0.2188], ["Ga", 0.6667, 0.8333, 0.2188], ["Ga", 0.5, 0.0, 0.2188], ["Ga", 0.6667, 0.3333, 0.2188], ["Ga", 0.8333, 0.6667, 0.2188], ["Ga", 0.8333, 0.1667, 0.2188], ["N", 0.1667, 0.6667, 0.2323], ["N", 0.3333, 1.0, 0.2323], ["N", 0.1667, 0.1667, 0.2323], ["N", 0.3333, 0.5, 0.2323], ["N", 0.5, 0.8333, 0.2323], ["N", 0.5, 0.3333, 0.2323], ["N", 0.6667, 0.6667, 0.2323], ["N", 0.8333, 1.0, 0.2323], ["N", 0.6667, 0.1667, 0.2323], ["N", 0.8333, 0.5, 0.2323], ["N", 0.0, 0.8333, 0.2323], ["N", 1.0, 0.3333, 0.2323], ["H", 0.3333, 1.0, 0.2538], ["H", 0.1667, 0.1667, 0.2538], ["H", 0.3333, 0.5, 0.2538], ["H", 0.5, 0.8333, 0.2538], ["H", 0.6667, 0.6667, 0.2538], ["H", 0.6667, 0.1667, 0.2538], ["H", 0.8333, 0.5, 0.2538], ["H", 0.0, 0.8333, 0.2538], ["H", 1.0, 0.3333, 0.2538], ["O", 0.6262, 0.8927, 0.8397], ["Si", 0.2702, 0.0199, 0.8583], ["O", 0.8331, 0.1993, 0.8625], ["Si", 0.8512, 0.2207, 0.749], ["O", 0.4649, 0.4694, 0.9605], ["O", 0.0072, 0.2549, 0.6596], ["O", 0.2701, 0.4939, 0.8631], ["O", 0.1113, 0.7652, 0.626], ["O", 0.3418, 0.1677, 0.9607], ["O", 0.9902, 0.7835, 0.7285], ["Si", 0.906, 0.6481, 0.795], ["O", 0.5206, 0.2909, 0.914], ["O", 0.1381, 0.9383, 0.9144], ["O", 0.7853, 0.5988, 0.8202], ["O", 0.3279, 0.7025, 0.9643], ["O", 0.5905, 0.8016, 0.6303], ["Si", 0.5839, 0.1439, 0.78], ["O", 0.2609, 0.0838, 0.6252], ["O", 0.7744, 0.7037, 0.6772], ["O", 0.5178, 0.3005, 0.6937], ["O", 0.0614, 0.5434, 0.7252], ["Si", 0.8858, 0.8009, 0.7494], ["Si", 0.4594, 0.1798, 0.9393], ["O", 0.6315, 0.7791, 0.9609], ["Si", 0.8157, 0.121, 0.8917], ["O", 0.3153, 0.169, 0.8754], ["Si", 0.325, 0.4151, 0.9417], ["Ho", 0.2002, 0.951, 0.7569], ["Si", 0.6988, 0.1518, 0.9494], ["Ho", 0.0978, 0.1001, 0.9257], ["O", 0.8185, 0.9917, 0.6744], ["O", 0.1378, 0.6587, 0.6736], ["Si", 0.2662, 0.2652, 0.8016], ["O", 0.1156, 0.957, 0.848], ["Ho", 0.5643, 0.461, 0.7843], ["O", 0.8233, 0.0662, 0.7583], ["Ho", 0.3288, 0.5768, 0.8145], ["O", 0.0911, 0.4524, 0.8187], ["O", 0.3214, 0.708, 0.6299], ["O", 0.408, 0.0232, 0.9268], ["O", 0.3581, 0.5522, 0.9203], ["O", 0.5088, 0.3372, 0.7491], ["Si", 0.1544, 0.66, 0.6407], ["Si", 0.5585, 0.895, 0.8091], ["O", 0.3962, 0.7883, 0.8122], ["O", 0.5985, 0.9129, 0.7271], ["O", 0.9777, 0.3234, 0.7701], ["O", 0.583, 0.998, 0.9624], ["Ho", 0.6554, 0.8007, 0.6907], ["O", 0.4864, 0.9816, 0.6282], ["O", 0.7502, 0.8116, 0.7373], ["O", 0.9909, 0.9452, 0.7642], ["O", 0.2241, 0.4463, 0.6813], ["O", 0.7149, 0.9458, 0.8922], ["Si", 0.6443, 0.8263, 0.868], ["Ho", 0.5038, 0.7972, 0.9333], ["O", 0.0046, 0.0452, 0.6319], ["Si", 0.8951, 0.0934, 0.6497], ["O", 0.9237, 0.514, 0.7894], ["O", 0.3277, 0.5916, 0.7272], ["O", 0.2859, 0.2985, 0.9181], ["Ho", 0.4478, 0.9733, 0.7162], ["Si", 0.4786, 0.8465, 0.6426], ["O", 0.3233, 0.094, 0.7223], ["O", 0.5883, 0.2694, 0.8012], ["O", 0.5564, 0.6137, 0.8166], ["Si", 0.7176, 0.7011, 0.8278], ["O", 0.1673, 0.822, 0.9648], ["Si", 0.2608, 0.9069, 0.9105], ["O", 0.9873, 0.0161, 0.9621], ["Ho", 0.0544, 0.3073, 0.8538], ["Ho", 0.9761, 0.7244, 0.6855], ["O", 0.1312, 0.2189, 0.8224], ["Si", 0.0399, 0.4665, 0.7874], ["Si", 0.4942, 0.2338, 0.8301], ["O", 0.3045, 0.9192, 0.8776], ["O", 0.8052, 0.654, 0.7688], ["Si", 0.2111, 0.6315, 0.739], ["O", 0.272, 0.7998, 0.7355], ["O", 0.8009, 0.1159, 0.6272], ["O", 0.6183, 0.0594, 0.8037], ["O", 0.478, 0.4627, 0.8811], ["O", 0.1873, 0.3572, 0.9614], ["O", 0.4979, 0.5692, 0.6898], ["O", 0.4825, 0.8558, 0.6761], ["Si", 0.4181, 0.2666, 0.7207], ["O", 0.0549, 0.504, 0.6278], ["O", 0.2381, 0.3725, 0.6273], ["Si", 0.3919, 0.5434, 0.8864], ["O", 0.8397, 0.4935, 0.6762], ["O", 0.3209, 0.343, 0.7187], ["O", 0.7201, 0.7365, 0.8615], ["O", 0.2086, 0.2018, 0.6681], ["O", 0.1899, 0.5866, 0.7733], ["O", 0.7107, 0.2257, 0.7582], ["Si", 0.1829, 0.6957, 0.952], ["Si", 0.6945, 0.9128, 0.7525], ["O", 0.8148, 0.8446, 0.8124], ["O", 0.8762, 0.2504, 0.7164], ["O", 0.57, 0.3076, 0.8593], ["O", 0.41, 0.3149, 0.821], ["O", 0.0492, 0.5469, 0.9597], ["O", 0.4461, 0.0387, 0.763], ["O", 0.4973, 0.7163, 0.8841], ["O", 0.6278, 0.4645, 0.6202], ["O", 0.8425, 0.2246, 0.9659], ["O", 0.2334, 0.1247, 0.7855], ["Ho", 0.9785, 0.4213, 0.6884], ["O", 0.2372, 0.751, 0.9197], ["Si", 0.1772, 0.3225, 0.6584], ["Si", 0.4626, 0.3087, 0.8839], ["Si", 0.349, 0.4893, 0.7056], ["O", 0.6112, 0.2377, 0.9581], ["O", 0.6083, 0.8418, 0.7809], ["O", 0.1072, 0.9295, 0.6697], ["Si", 0.1539, 0.058, 0.6503], ["Ho", 0.6445, 0.4832, 0.6693], ["O", 0.3283, 0.4139, 0.7856], ["Ho", 0.028, 0.9811, 0.8104], ["O", 0.3875, 0.0694, 0.8328], ["O", 0.9763, 0.1624, 0.8983], ["O", 0.7281, 0.1523, 0.9163], ["O", 0.051, 0.7911, 0.7959]]}, "definitions": "The barrier for holes is the channel's valence edge less the insulator's, and that for electrons is the insulator's conduction edge less the channel's. By our own rule, the glass's valence edge passes over one filled level for every 20 anions, which in oxides usually puts it 0.2 to 0.7 eV under the highest, and with nitrogen can put it further. Its conduction edge passes over up to as many empty levels that are spread over fewer than ten atoms.", "run_times": ["r²SCAN and HSE06 on the channel's crystal in our DFT code (4 atoms): 11 s on 16 vCPUs (Intel Xeon).", "melt, quench and vibrations of the glass with PET-MAD, 6 runs (114 atoms): 1,840 to 2,635 s each on 4 vCPUs (AMD EPYC).", "r²SCAN relaxation of the glass in our DFT code, 6 runs (114 atoms): 258 to 457 s each on 16 vCPUs (Intel Xeon).", "levels of the glass in our DFT code, once with HSE06 and twice with dielectric-dependent PBE0, 6 runs (114 atoms): 359 to 662 s each on 16 vCPUs (Intel Xeon).", "melt and quench of the insulator on the channel with PET-MAD, 10 runs (291 atoms): 705 to 2,566 s each on 16 vCPUs (AMD EPYC, Intel Xeon).", "r²SCAN relaxation of the stack in our DFT code, 10 runs (381 atoms): 443 to 1,013 s each on 16 vCPUs (Intel Xeon)."]}